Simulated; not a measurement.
{"formula": "NaTeF5", "space_group": "Pnma", "property": "relaxed structure and formation energy", "method": {"name": "r²SCAN", "program": "our DFT code", "known_error": "On oxides and halides in our tests, it missed measured formation enthalpies by 0.07 eV per atom and volumes by 1% on average. Its competing phases and elements may have used any of our builds. Put on one zero, their energies agreed within 0.13 meV per atom in nine of ten, but about one magnetic run in fifty ended in another state."}, "notes": ["A learned potential took the relaxation's first steps, and DFT finished it. No distortion of lower symmetry was looked for, except any that an order of spins or orbitals brings, so the crystal may be unstable against one.", "The values with spin–orbit coupling rest on a further run, with no atom moved. All the others leave it out. In our tests on six compounds, our DFT code and VASP differed by 0.01 eV per atom on average in the coupling's effect on the formation energy.", "The hull is built from a list of measured and predicted phases of these elements, in the same method. Most of those were relaxed by a learned potential and then loosely by DFT, which in a few left the potential's cell as it was.", "A label such as F1 counts that element's sites, in the structure's order.", "The formation energy is relative to bcc Na, trigonal Te and F₂ molecules.", "The gap of a halide in r²SCAN is typically 25 to 35% too narrow, by our tests.", "With spin–orbit coupling a gap in r²SCAN is usually too narrow, so it needn't be nearer the real one than the gap without."], "values": {"formation_energy_eV_per_atom": -2.519, "energy_above_hull_meV_per_atom": 0, "cohesive_energy_eV_per_atom": 3.62, "band_gap_eV": 5.96, "gap_is_direct": true, "least_direct_gap_eV": 5.96, "density_g_per_cm3": 3.83, "volume_Å3_per_atom": 15.22, "magnetic_order": "none", "formation_energy_with_spin_orbit_eV_per_atom": -2.508, "band_gap_with_spin_orbit_eV": 5.84, "least_direct_gap_with_spin_orbit_eV": 5.84, "dimensions_of_bonding": 3, "is_polar": false, "nearest_neighbours_Å": {"Te–F": 1.9, "Na–F": 2.25}, "neighbours": {"Na": "7 F at 2.25 to 2.53 Å", "Te": "5 F (1 at 1.90, 2 at 1.95 and 2 at 2.01 Å)", "F1": "1 Te at 1.90 Å and 1 Na at 2.45 Å", "F2": "1 Te at 1.95 Å and 1 Na at 2.25 Å", "F3": "1 Te at 2.01 Å and 2 Na at 2.30 and 2.53 Å"}, "shortest_distances_of_other_pairs_Å": {"Na–Na": 3.9}, "lowest_mixture_of_other_formulas": [{"formula": "NaTe2F9", "space_group": "P-1", "share_of_atoms": 0.857, "formation_energy_eV_per_atom": -2.393, "structure_is_by_analogy": true}, {"formula": "NaF", "space_group": "Fm-3m", "share_of_atoms": 0.143, "formation_energy_eV_per_atom": -2.951, "structure_is_from": "the Materials Project"}], "energy_above_that_mixture_meV_per_atom": -46}, "measured": ["Measured at an unlisted temperature: a = 10.161 Å, b = 5.919 Å and c = 7.189 Å (Materials Research Bulletin 24, 633, 1989; COD 1529845). The relaxed volume is 1.4% smaller. In the measured cell, the relaxed fractional coordinates put every atom within 0.09 Å of its measured place.", "Measured: volume 15.44 Å³/atom (diffraction)."], "structure": {"cell": {"a": 10.177, "b": 5.88, "c": 7.123}, "sites": [["Na", "4c", 0.0022, 0.25, 0.1802], ["Te", "4c", 0.2355, 0.25, 0.6502], ["F", "4c", 0.1928, 0.25, 0.39], ["F", "8d", 0.0991, 0.0167, 0.645], ["F", "8d", 0.1351, 0.5236, 0.0486]], "relaxed_in": "r²SCAN", "before_relaxation": {"source": "a measured one from the Crystallography Open Database", "space_group": "Pnma", "cell": {"a": 10.161, "b": 5.919, "c": 7.189}, "sites": [["Na", "4c", 0.0048, 0.25, 0.1878], ["Te", "4c", 0.2353, 0.25, 0.6556], ["F", "4c", 0.1927, 0.25, 0.4012], ["F", "8d", 0.0998, 0.0215, 0.6514], ["F", "8d", 0.1368, 0.5271, 0.057]]}}, "notes_on_the_results": {"notes": ["Through its 7 F, Na shares edges with 2 Na and 1 Te, and corners with 5 Te. Through its 5 F, Te shares an edge with 1 Na, and corners with 5 Na.", "Another structure of this formula, one built by analogy with a form of KTeF₅, in space group Pbcm, lies 8 meV per atom above the crystal.", "The relaxed crystal is itself among the listed phases, one from the Materials Project, and the Materials Project or the COD lists a sample in its space group.", "No moments survive from a start with parallel spins.", "The band gap is direct, at Γ."]}, "run_times": {"relaxation_and_ground_state": ["Our DFT code, r²SCAN single point, 2 runs (28 atoms): 14 s (18 k-points) and 27 s (24 k-points, spin-polarised) on 4 vCPUs (AMD EPYC).", "Our DFT code, r²SCAN single point (28 atoms, 90 k-points): 11 s on 16 vCPUs (AMD EPYC).", "Our DFT code, r²SCAN relaxation (28 atoms, 24 k-points, 6 steps): 11 s on 16 vCPUs (AMD EPYC).", "Our DFT code, r²SCAN single point with band energies (28 atoms, 24 k-points, bands at 57 k-points): 15 s on 16 vCPUs (AMD EPYC).", "Our DFT code, r²SCAN single point with band energies (28 atoms, 24 k-points, bands at 4 k-points): 16 s on 4 vCPUs (AMD EPYC).", "Our DFT code, r²SCAN+SOC single point with band energies, 2 runs (28 atoms, 18 k-points): 19 s (bands at 12 k-points) and 23 s (with a search for the band edges over many further k-points) on 16 vCPUs (AMD EPYC).", "Together these used 25 vCPU-minutes."]}}